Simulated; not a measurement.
{"formula": "BaSr2F6", "space_group": "I4/mmm", "property": "point defect", "of": {"defect": "interstitial F"}, "method": {"name": "HSE06 supercell at one k-point, with the atoms held where r²SCAN left them after a search in PBEsol, and corrected for its size", "program": "VASP 6.6.1, with our DFT code for the band gap and the permittivities, and pydefect 0.10.1 for the correction"}, "notes": ["Charges from +1 to −1 were calculated, in a supercell of 81 atoms whose images lie 12.5 Å apart. There, at one mean-value k-point, away from Γ, VASP relaxed nine defect structures with PBEsol, and then, with r²SCAN, the best at each charge that the defect held. A relaxation stops, often at its first step in the second functional, once it is predicted to gain under 4 meV more in the first or 8 meV in the second, and that gain is counted. One that runs out of steps may have up to 50 meV left. The size correction (after Kumagai and Oba) uses a static permittivity of 7.1.", "Only its likeliest places were calculated, so a lower one may have been missed.", "The remaining notes are on the crystal's structure and ground state.", "The gap of a halide in r²SCAN is typically 25 to 35% too narrow, by our tests."], "caution": "Some of these results are doubtful; see the notes after them.", "values": {"stable_charges": null, "transition_levels": null}, "structure": {"cell": {"a": 4.177, "c": 17.895}, "sites": [["Ba", "2a", 0, 0, 0], ["Sr", "4e", 0, 0, 0.3295], ["F", "4d", 0, 0.5, 0.25], ["F", "8g", 0, 0.5, 0.0904]], "relaxed_in": "r²SCAN", "starting_structure": "a calculated one from the Alexandria database"}, "ground_state": {"method": "r²SCAN", "program": "our DFT code", "energy_above_hull_meV_per_atom": 14, "magnetic_order": "none"}, "notes_on_the_results": {"notes": ["VASP then ran HSE06 on three of the defect's structures and on the perfect cell, with the atoms held. Those are the states that were stable in r²SCAN or might become so, and the hybrid hasn't tested any other charge. The valence-band top is the perfect cell's highest level, moved by r²SCAN's step from its k-point to the true top, and the gap of 8.7 eV is HSE06's by our DFT code.", "Its levels in HSE06 aren't settled, since not every run finished soundly.", "Counting from the valence-band top, the study from r²SCAN's energies, in the same gap, has (+1/0) at 0.67 eV; (0/−1) at 1.67 eV. Not all of that study's levels are settled.", "These further numbers aren't settled. By HSE06's own states, at 0 and −1, (0/−1) lies 1.27 eV above the valence-band top."], "on_the_method": {"known_error": "This sort of defect wasn't checked systematically, but donors' levels deeper than 0.1 eV were 0.3 eV from measured ones on average, and anion vacancies' 0.5 eV."}}, "run_times": {"this_property": ["Our DFT code, r²SCAN single point (9 atoms, 64 k-points): 6 s on 4 vCPUs (AMD EPYC).", "Our DFT code, HSE06 single point with band energies (9 atoms, 75 k-points, bands at 4 k-points): 39 s on 16 vCPUs (AMD EPYC).", "Our DFT code, r²SCAN single point with band energies (9 atoms, 147 k-points, bands at 4 k-points): 7 s on 4 vCPUs (AMD EPYC).", "Our DFT code, r²SCAN DFPT Γ-point phonons, permittivity and Born charges with their ground state (9 atoms, 64 k-points, further k-points of its own for the field's response): 15 s on 16 vCPUs (AMD EPYC).", "pydefect, finite-size charge corrections, 11 runs: 2 to 3 s each on 4 vCPUs, summing to 23 s.", "Its runs, timed or not, include those on the perfect crystal, and the semilocal search for the defect's structures."]}}